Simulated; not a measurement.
{"step": "CH2CN* → CHCN* + H*", "face": "Co(0001)", "about": "Part of a network of reactions for the thermal atomic layer deposition of Co on itself. The slab was cut from the crystal at rev-vdW-DF2's lattice (a = 2.478, c = 4.003 Å), and is 6.0 Å thick, with its lowest 50% of atoms held. It's a magnet in rev-vdW-DF2, with up to 1.7 μB on an atom, and the learned potentials that proposed its structures take no spin. In rev-vdW-DF2's tests of this slab with Cl, CO and an adatom, a finer k-mesh than the energies' moved an energy of adsorption by up to 0.02 eV (1.2%), a wider cell (where the site was the same) by 0.01 eV (0.7%), and more held layers by 0.02 eV (0.9%), where the percentages are of those energies' mean size. r²SCAN+rVV10 makes the clean slab a stronger magnet than rev-vdW-DF2 does (1.80 μB an atom against 1.67), and can stand apart on it: counted from CH₄ and H₂, it puts a C atom 0.67 eV higher, against at most 0.13 on the pure metals without spin.", "method": "Plane-wave PAW DFT in our DFT code. rev-vdW-DF2 made the structures and vibrations, from starts that learned potentials proposed, and r²SCAN+rVV10, optB88-vdW and RPBE are single points on those structures. optB88-vdW is close kin to rev-vdW-DF2, so their agreement shows little, and RPBE has no dispersion, so it binds large fragments too weakly. A star marks what is adsorbed. Each fragment is alone in its cell on a clean face, where a film that grows is crowded and rough. Energies are electronic, with no zero-point energy unless they say so. The slab is Co64, with its lowest 32 atoms held, in a cell of 0.85 nm² by 22.5 Å, with a dipole correction. Its k-mesh is 2×2 shifted for structures and 3×3 shifted for energies, which are extrapolated from a Gaussian smearing of 0.2 eV. Each energy had a search for lower electronic states. rev-vdW-DF2's also tested for a magnet, and the other methods have spin only where it found one. Wavenumbers are with the slab held still, so by the reduced mass the stretch of a bond to one of its atoms is too low, by up to about half where that atom is much the lighter. Reactants and products are each at their lowest found, and apart, from runs that aren't among those timed here. Atoms count as bonded within 1.22 times the sum of their covalent radii plus 0.1 Å, and hollows of different stacking aren't told apart.", "search": "The learned potential PET-MAD began 18 scans and 40 guesses with the bonds half made, and refined the lowest, which it also tried at 24 other places. Another learned potential climbed from 32 copies of the lowest tops. DFT tried 4 of the lowest paths, and a lower one may exist. Moves between sites and conformers are taken to be faster than the step. One calculator jumped between all these structures, which is the likely cause of any warning on its trajectory's energy.", "known_errors": ["Against 15 barriers of small molecules on Ru, Rh, Ir and NiAl, derived from measurements (three are those of functionals that match molecular beams, one of them RPBE), the mean absolute error was 0.41 eV (46% of the mean size) in rev-vdW-DF2, 0.50 (55%) in r²SCAN+rVV10, 0.35 (39%) in optB88-vdW and 0.16 (18%) in RPBE. On average rev-vdW-DF2 put the 7 from the gas 0.56 eV (77%) too low, the 5 splittings on the surface 0.29 eV (31%) too low and the 3 recombinations 0.28 eV (22%) too high. In rev-vdW-DF2, 29 differences between them of over 0.2 eV (0.87 on average) were 58% off, and 86% had the right sign. So rev-vdW-DF2 missed our pass mark (0.2 eV and 25%, with differences under 50% off and 85% right in sign). RPBE met it. Trends between faces are barely tested. No measured case had a halogen, a precursor or a large ligand, or was on Mo or a silicide.", "A random 162 steps were searched again on PET-MAD alone, about three times as hard and from another seed. In rev-vdW-DF2 its top was over 0.1 eV lower (about 14% of a typical barrier) in 24, and that much higher in 11. Only 10 of the lower ones were converged saddles that lead to the products, and those were at most 0.5 eV lower.", "As a test of the program alone, VASP made r²SCAN+rVV10 single points on the same structures for 1099 steps of smaller fragments without spin. Its barriers differed from our DFT code's by a mean 0.004 eV (0.6% of their mean size), and by at most 0.03."], "outcome": "The top is a saddle that was converged on DFT's forces, with a negative curvature along its mode. DFT relaxations from its two sides gave the structures before and after it. Those could stop at 0.05 eV/Å, so either may be a shelf and no true minimum.", "top_above_the_reactants_eV": {"rev-vdW-DF2": 0.84, "r²SCAN+rVV10": 0.94, "optB88-vdW": 0.9, "RPBE": 0.96, "range": "0.12 eV, 13% of their mean size (0.10 eV without RPBE)"}, "reaction_energy_eV": {"rev-vdW-DF2": 0.15, "r²SCAN+rVV10": 0.02, "optB88-vdW": 0.22, "RPBE": 0.3, "range": "0.28 eV, 162% of their mean size (0.20 eV without RPBE)", "signs": "too near zero to tell"}, "rates": {"about": "By transition-state theory, at kT/h over the highest in free energy of the top and the two sides, with no tunnelling, diffusion or count of equivalent paths. Where two fragments meet, a constant is per site, and is to be multiplied by both coverages. The adsorbate's atoms vibrate harmonically on a rigid slab, with imaginary modes and those under 50 cm⁻¹ raised to that, which understates the entropy of what is loosely bound.", "°C": [200, 300, 400], "forward": {"rev-vdW-DF2_zero_point_change_to_the_top_eV": -0.15, "rev-vdW-DF2_prefactor_over_the_top_at_300_°C_per_s": "5.1e+12", "log10_rate_constant_per_s": {"rev-vdW-DF2": [5.2, 6.6, 7.6], "r²SCAN+rVV10": [4.2, 5.8, 6.8], "optB88-vdW": [4.6, 6.1, 7.1], "RPBE": [4.0, 5.6, 6.7], "range": [1.2, 1.0, 0.9], "range_without_RPBE": [1.0, 0.8, 0.8]}}, "backward": {"rev-vdW-DF2_zero_point_change_to_the_top_eV": -0.01, "rev-vdW-DF2_prefactor_over_the_top_at_300_°C_per_s": "9.3e+12", "log10_rate_constant_per_s": {"rev-vdW-DF2": [5.7, 7.0, 7.9], "r²SCAN+rVV10": [3.2, 5.0, 6.2], "optB88-vdW": [5.9, 7.1, 8.1], "RPBE": [6.1, 7.3, 8.2], "range": [2.9, 2.3, 2.0], "range_without_RPBE": [2.7, 2.1, 1.9]}}}, "in_rev-vdW-DF2": {"apart": {"CH2CN*": "C to 1 Co; C to 3 Co; N to 3 Co", "CHCN*": "C to 3 Co (×2); N to 3 Co", "H*": "H to 3 Co"}, "along_the_path": {"before": {"eV_against_the_top_on_the_structures_mesh": -0.81, "parting_C1–H3_Å": 1.09, "bonded": "C to 1 Co; C to 3 Co; N to 3 Co"}, "top": {"eV_against_the_top_on_the_structures_mesh": 0.0, "parting_C1–H3_Å": 1.59, "bonded": "C to 2 Co (×2); H to 1 Co; N to 2 Co"}, "after": {"eV_against_the_top_on_the_structures_mesh": -0.61, "parting_C1–H3_Å": 2.64, "bonded": "C to 3 Co; H to 3 Co; C to 2 Co; N to 2 Co"}}, "at_the_top": {"bonds_to_the_slab_Å": {"C1–Co(s)": [1.94, 2.1], "H3–Co(s)": [1.53], "C4–Co(s)": [1.93, 2.08], "N5–Co(s)": [1.95, 2.03]}, "own_bonds_Å": {"C1–H2": 1.09, "C1–C4": 1.4, "C4–N5": 1.27}, "bader_charge_e": -0.91, "bader_charges_e": {"C1": -0.23, "H2": 0.09, "H3": -0.04, "C4": 0.32, "N5": -1.05}, "work_function_eV": {"clean": 5.21, "with_it": 4.91}, "d_band_centre_of_the_bonded_atoms_when_clean_eV": -1.39, "moment_of_the_cell_μB": {"clean": 106.89, "with_it": 105.07}, "largest_move_of_a_slab_atom_Å": 0.14, "wavenumbers_cm-1": "877i 130 218 226 283 339 401 474 546 795 906 1063 1604 1808 3032", "structure_Å": "C1 0.00 0.00 1.60; H2 0.60 -0.27 2.48; H3 -0.94 -1.28 1.59; C4 -0.69 1.22 1.50; N5 -1.35 2.30 1.62; Co(s) -0.84 -0.91 0.11; Co(s) 0.51 1.23 -0.02; Co(s) -2.15 1.32 0.03; Co(s) -0.84 3.46 0.14"}}, "run_times": ["a search for a fragment's poses with the learned potential PET-MAD (69 atoms): 478 s on 16 vCPUs (Intel Xeon).", "a search for a step's saddles with the learned potential PET-MAD (69 atoms): 714 s on 16 vCPUs (Intel Xeon).", "rev-vdW-DF2 search for a saddle and its ends in our DFT code, with the learned potential PET-MAD choosing the steps, 2 runs (69 atoms): 1,490 to 1,513 s each on 16 vCPUs (AMD EPYC, Intel Xeon).", "rev-vdW-DF2 relaxation of a slab in our DFT code (64 atoms): 82 s on 16 vCPUs (Intel Xeon).", "rev-vdW-DF2 single point on a slab in our DFT code, with a search for lower electronic states, 3 runs (64 to 69 atoms): 138 to 294 s each on 16 vCPUs (AMD EPYC, Intel Xeon).", "r²SCAN+rVV10 single point on a slab in our DFT code, with a search for lower electronic states, 2 runs (64 to 69 atoms): 241 to 326 s each on 16 vCPUs (AMD EPYC).", "optB88-vdW single point on a slab in our DFT code, with a search for lower electronic states, 2 runs (64 to 69 atoms): 162 to 277 s each on 16 vCPUs (AMD EPYC, Intel Xeon).", "RPBE single point on a slab in our DFT code, with a search for lower electronic states, 2 runs (64 to 69 atoms): 124 to 300 s each on 16 vCPUs (AMD EPYC, Intel Xeon).", "searches for saddles and their ends with a learned potential, and not DFT (69 atoms): 20 s on one shared H100.", "rev-vdW-DF2 force constants of an adsorbate by finite differences in our DFT code (69 atoms): 794 s on 16 vCPUs (Intel Xeon)."]}